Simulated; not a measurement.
{"material": "amorphous Cu₅₆B₂₂P₂₂", "nominal_atomic_percent": {"B": 22.0, "Cu": 56.0, "P": 22.0}, "how_its_cells_were_made": "The learned potential PET-MAD-S 1.6 cooled 6 melts of about 100 atoms (starting temperature 1900 to 2200 K) at 53 to 61 K/ps, with its pressure corrected to DFT's, to 45% of their starting temperature, and then to 300 K in a few ps. VASP, in r²SCAN at one k-point, without spin, then relaxed each glass's atoms and volume at 0 K. So fast a quench leaves more disorder than a real glass has, and the composition may really crystallise or unmix.", "cell": "Number 5 of 5. One cell's values scatter about the glass's.", "atoms_in_the_cell": {"B": 22, "Cu": 56, "P": 22}, "structure": {"method": "A learned potential's quench, relaxed in r²SCAN by VASP.", "cubic_cell_side_angstrom": 10.828, "positions_angstrom": {"B": [[9.86, 0.19, 0.85], [1.95, 4.5, 4.47], [0.32, 2.86, 6.94], [8.37, 6.91, 1.39], [2.44, 7.79, 4.92], [9.05, 7.63, 6.21], [1.95, 5.03, 8.59], [1.58, 5.55, 6.95], [0.17, 4.81, 4.42], [3.74, 8.79, 4.86], [0.95, 8.58, 4.91], [10.82, 1.59, 7.99], [10.53, 9.45, 1.23], [6.67, 4.24, 5.19], [1.59, 3.93, 7.35], [8.17, 8.35, 0.61], [1.48, 4.59, 10.32], [8.72, 9.83, 1.06], [0.74, 4.26, 5.96], [8.55, 8.13, 4.64], [10.17, 8.13, 4.95], [2.54, 5.82, 9.93]], "Cu": [[4.21, 10.47, 8.13], [7.72, 7.94, 9.38], [10.69, 1.08, 5.95], [6.42, 7.09, 0.51], [9.29, 3.99, 3.23], [1.12, 7.09, 8.28], [10.42, 2.01, 1.79], [1.59, 0.63, 9.08], [7.26, 6.91, 3.25], [10.82, 6.38, 5.93], [0.1, 9.45, 8.08], [5.64, 8.34, 7.83], [5.37, 0.41, 10.61], [4.28, 10.2, 2.34], [6.7, 4.28, 8.72], [9.08, 8.5, 2.67], [10.17, 6.29, 3.11], [3.67, 7.4, 9.16], [5.42, 2.03, 8.72], [4.79, 6.14, 2.56], [6.9, 7.53, 5.67], [0.58, 3.27, 8.99], [4.86, 2.28, 4.58], [4.24, 4.93, 9.13], [9.15, 9.82, 9.84], [2.64, 7.23, 0.61], [7.8, 6.25, 7.62], [6.58, 9.56, 1.5], [9.55, 10.2, 4.49], [3.46, 9.57, 10.68], [6.32, 2.62, 6.56], [7.06, 9.42, 4.0], [6.25, 2.24, 1.78], [2.63, 2.89, 5.84], [7.39, 2.4, 4.24], [3.62, 0.07, 5.32], [4.81, 6.27, 6.83], [6.33, 0.37, 5.48], [8.21, 0.45, 2.6], [2.33, 9.12, 6.52], [0.9, 4.12, 2.58], [4.4, 2.78, 0.09], [0.84, 8.69, 10.42], [3.07, 2.9, 8.45], [3.12, 4.79, 0.78], [2.34, 0.91, 3.03], [8.52, 5.67, 5.08], [6.72, 4.43, 3.04], [10.22, 1.48, 10.1], [1.9, 2.51, 0.12], [9.69, 3.35, 5.57], [7.94, 0.93, 0.22], [0.96, 9.6, 2.94], [1.08, 0.2, 0.83], [2.99, 8.1, 2.96], [8.71, 3.6, 10.63]], "P": [[4.57, 3.87, 2.2], [9.58, 1.72, 3.91], [2.3, 9.23, 8.71], [0.01, 3.94, 0.44], [4.62, 8.13, 1.38], [5.96, 0.55, 3.25], [5.32, 9.17, 5.71], [2.82, 6.0, 5.51], [5.92, 6.43, 9.09], [6.69, 2.7, 10.41], [5.64, 5.79, 4.73], [7.92, 4.14, 6.73], [0.65, 7.74, 1.68], [8.22, 5.12, 1.5], [3.24, 0.83, 0.82], [6.49, 10.14, 8.96], [9.64, 7.54, 8.03], [9.41, 0.36, 8.03], [2.89, 3.09, 3.49], [4.19, 1.69, 6.89], [1.34, 10.61, 4.9], [7.33, 0.67, 7.46]]}}, "density": {"method": "The volume that VASP's r²SCAN gave after the learned potential's quench.", "known_error": "Against 31 measured amorphous metals it was 3% high on average, and its root-mean-square error in a change was 9%.", "g_per_cm3": 5.86}, "resistivity": {"method": "Calculated by the Kubo–Greenwood formula, in r²SCAN without spin, by our plane-wave PAW DFT code, at 500 eV on a shifted 3×3×3 mesh. The formula's delta function is broadened to a half-width of 0.1 eV at 1/e of its height. The conductivity is averaged over the axes. The structure is VASP's relaxed one, with no thermal motion, so the temperature enters only by the Fermi function. Spin–orbit coupling, localisation beyond the cell, and a real sample's impurities, voids and surfaces are left out.", "known_error": "It narrowly missed our bar on 93 measured amorphous metals with under 40% of Mn, Fe and Co. It was about 10% low on average, and the root-mean-square error of the logarithm was 26% (32% among films), against 53% for one constant. By a split made afterwards, the 71 that are based on transition metals give 21% against 28%, with 83% of clearly different pairs in the right order, where our bar is 85%. All ten that measure over 300 µΩ cm came out at 0.4 to 0.7 of that. Only one of the 93 held nitrogen, and none was a boride or phosphide of an early transition metal.", "cautions": ["Some of these results are doubtful; see the notes after them."], "at_300_k_microohm_cm": 316.0, "at_other_broadenings_microohm_cm": {"0.05 eV": 340.0, "0.2 eV": 292.0, "0.4 eV": 286.0}, "notes_on_the_results": {"cautions": ["In this cell, the program found no broadening at which the conductivity is level at 300 K.", "The ten checked alloys that were calculated at over 200 µΩ cm came out at 0.5 to 1.4 of their measured values, and mostly too low."]}}, "density_of_states": {"method": "Our sums over the same levels, in r²SCAN without spin, by our plane-wave PAW DFT code, each broadened by exp(−x²/s²) with s = 0.15 eV, and counting both spins.", "known_error": "It wasn't checked against measurements. A measured Sommerfeld coefficient is larger than the bare one, by the electrons' coupling to vibrations and spins.", "at_the_fermi_level_per_ev_and_atom": 0.25}, "run_times": ["r²SCAN ground state and Kubo–Greenwood sums in our DFT code (100 atoms): 210 s on 16 vCPUs (AMD EPYC)."]}